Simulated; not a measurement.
{"formula": "Ba2ThTcO6", "space_group": "Fm-3m", "property": "magnetic ordering temperature, exchange couplings and magnons", "method": {"name": "r²SCAN linear response, with a classical Monte Carlo", "program": "The DFT code and UppASD 6.0.2", "known_error": "On insulators it came within a fifth of the measured ordering temperature for 10 of 16 in our first test, but within a quarter for only 3 of 11 in a second, where it gave 0.5 to 5 times the measured one."}, "notes": ["These values belong to the calculated collinear order, which may well not be the real one, and another order would have others.", "The spins are turned slightly, with all the electrons free to relax, and the energy is mapped on E = −Σ J e·e over pairs of unit vectors, so a positive J favours parallel spins.", "The response is on a k-mesh of 64 points, with 212 empty bands and a smearing of 0.05 eV.", "The model leaves out anisotropy, which can hold a collinear order against a small gain.", "The Curie–Weiss temperature is much rougher than an ordering temperature, and can have the wrong sign where couplings compete.", "A coupling's neighbours are the number of such pairs that an atom of its first site has, on average.", "With the same couplings, quantum spins S would have mean-field and Curie–Weiss temperatures (S + 1)/S times as large as these classical ones.", "The values leave out spin–orbit coupling.", "The remaining notes are on the crystal's structure and ground state.", "r²SCAN can choose the wrong magnetic order, or give one to a crystal that really has none."], "caution": "Some of these results are doubtful; see the notes after them.", "values": {"neel_temperature_K": null, "mean_field_temperature_K": null, "curie_weiss_temperature_K": -218, "model_keeps_the_order": false, "magnon_bandwidth_meV": null, "mean_spins_with_what_they_induce_μB": {"Tc": 2.95}, "chief_couplings": [{"pair": "Tc–Tc", "distance_Å": 6.07, "neighbours": 12, "spins": "67% opposed", "J_meV": -4.78}, {"pair": "Tc–Tc", "distance_Å": 8.59, "neighbours": 6, "spins": "parallel", "J_meV": 0.2}, {"pair": "Tc–Tc", "distance_Å": 10.51, "neighbours": 24, "spins": "67% opposed", "J_meV": -0.03}]}, "structure": {"cell": {"a": 8.585}, "sites": [["Ba", "8c", 0.25, 0.25, 0.25], ["Th", "4a", 0, 0, 0], ["Tc", "4b", 0.5, 0.5, 0.5], ["O", "24e", 0.265, 0, 0]], "relaxed_in": "r²SCAN", "starting_structure": "a calculated one from the Alexandria database"}, "ground_state": {"method": "r²SCAN", "program": "dft", "energy_above_hull_meV_per_atom": 55, "magnetic_order": "antiferromagnetic"}, "notes_on_the_results": {"notes": ["In this calculation it is an insulator.", "All of one atom's couplings add up to: Tc +13.2 meV. In such a sum each counts as positive where it favours this order. The model fades them out between 7 and 14 Å, and each sum is of the faded ones, though the chief couplings are given whole. Pairs that the crystal's symmetry relates have different couplings in this order, which no Heisenberg model on a rigid lattice would give. The couplings are therefore averaged, and then add up to: Tc +20.4 meV. In the model, parallel spins lie 38 meV per spin above this order, with the structure held.", "In the model this order is stable against every small turn, so no spiral, canting or other order lies lower. That is for the averaged couplings. With those that were calculated, a small turn lowers this order's energy markedly, so a canted state or another order may lie lower.", "In a classical Monte Carlo (UppASD) it orders at 32 K, against 79 K in mean field. Couplings that oppose this order cancel 49% of those that favour it. The Monte Carlo's figure is sensitive to errors in that share.", "Magnons, by UppASD's linear spin-wave theory without anisotropy: their band is 27 meV wide, and long waves travel at 17 km/s in the fastest direction and 4.0 in the slowest.", "Since the couplings that were calculated leave this order far from stable, neither its ordering temperatures nor its magnons count as values.", "In our tests this response put near neighbours' couplings up to about 4 meV too far in favour of the order that it started from. With couplings as weak as these, that can decide whether the order is stable, and raise its temperature and its magnons' energies and speeds.", "The remaining notes are on the crystal's structure and ground state.", "Without a U, the gap in r²SCAN of a compound with moments on an open d shell can be several times too narrow."]}, "run_times": {"this_property": ["r²SCAN single point (20 atoms, 64 k-points, spin-polarised, light settings): 22 s on 4 vCPUs (Intel Xeon).", "r²SCAN single point with exchange couplings (20 atoms, 64 k-points, spin-polarised): 2.4 min on 16 vCPUs (Intel Xeon).", "UppASD, classical Heisenberg Monte Carlo temperature scan with the model's ground state and spin waves (2 spins and 78 couplings per cell, supercells of some thousands of spins): 19 s on 16 vCPUs (AMD EPYC).", "Together these used 44 vCPU-minutes."]}}